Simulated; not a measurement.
{"material": "amorphous SiO₂/largely crystalline HfO₂ with an oxide layer of Th, at 10.9×10¹⁴ cations/cm²", "family": "thinner and thicker dipole layers between amorphous silica and largely crystalline hafnia", "design": {"dopant": "Th", "codopant": null, "share": 50, "cations": 12}, "added_cations_1e14_per_cm2": {"Th": 10.88}, "method": "Learned potentials made this structure. NEP89 quenched the two films, and PET-MAD relaxed them, and then, with every mass set to 25 u, melted the middle of the stack at 5000 K, held it at 3200 K for 4.5 ps, cooled it to 1400 K in 9 ps and then to 100 K, and relaxed it. r²SCAN at 500 eV (PAW, Γ point, dipole correction) then relaxed it for up to 12 steps, towards 0.12 eV/Å. Atoms tagged 0 stayed where the potentials put them, and those tagged 2 moved as one body. The undoped stacks' and crystalline oxides' values were calculated beforehand in the DFT code, with the same PAW files. A threshold shift is the vacuum step of a blank, which is the same stack with a layer of HfO₂, less this stack's. The blank's layer has as many cations as this one. What HSE06 adds to the blank is taken from a blank with eight. No cell was tested for whether bonds still join the silica to the hafnia.", "check_against_measurements": "At this dose the method failed its check. With La, Al and Y, mean shifts from the blank were 0.37 V off, where predicting no shift gives 0.29, though the three came out in the measured order. From the stack with no layer, which wasn't the check's zero, they were 0.20 V off. The measured values were interpolated or scaled from other doses, and the other elements and quantities are unchecked at this one. No measured shift was compared for Th.", "limits": "There is no silicon channel, gate metal or fixed charge, and the layer was put at the interface by hand. The potentials have no explicit long-range electrostatics. PET-MAD's energies favour large dipoles more than r²SCAN's do, so it probably exaggerates differences between layers. The slab's free faces can set its gap. The melt's height is fixed by an assumed volume for each oxide, which the added thickness mostly repeats.", "note": "This is one small glass. Its step scatters from glass to glass by 0.6 to 1.2 V, depending on the layer, so only the mean of many is a prediction. A state's shares are as the DFT code divides it among the atoms, and another division would give other shares.", "zero_of_the_shifts": "The blank only adds HfO₂ to HfO₂, which should shift nothing, yet its vacuum step lies 0.41 ± 0.05 V from that of the stack with no layer, for an unknown cause. So the zero of these shifts is unsure by about that much, and those from the blank were mostly more negative than the measured ones.", "threshold_shift_of_all_cells_V": {"mean": -0.515, "standard_error": 0.069, "cells": 127, "mean_from_the_stack_with_no_layer": -0.105}, "r2SCAN": {"vacuum_step_hafnia_less_silica_eV": -0.219, "slab_gap_eV": 3.861, "highest_filled_state_shares": {"Si": 0.0, "O": 0.96, "Hf": 0.04, "Th": 0.0}, "lowest_empty_state_shares": {"Si": 0.06, "O": 0.5, "Hf": 0.01, "Th": 0.43}, "threshold_shift_V": -1.468, "largest_force_left_eV_per_angstrom": 0.257, "dopants": {"Th": {"effective_coordination_number": 6.14, "oxygen_bond_angstrom": 2.362, "share_of_its_oxygens_on_Si": 0.35, "share_of_its_oxygens_on_Hf": 0.5}}, "Si_O_Si_bridges": 41, "oxygens_on_one_Si": 14, "O_O_bonds": 0}, "structure_from_the_learned_potentials": {"cell_angstrom": [10.5, 10.5, 31.0], "elements": "Si O Si O O O O O O Si O O O O Si Si O Si O Si O O O O Si O Si Si O O Si O O Si Si Si O O O Si O Si O O O Si Si Si Si O O O O O O O O O O O Si Si O O Si O O Si O O O O Hf O O O O O O O O O O O Hf Hf Hf O Hf O O O O O Hf Hf O O Hf O Hf O O O Hf O O O O Hf Hf O O Hf O O O O Hf Hf O O Hf Hf O O Hf O O Hf O O O Hf Hf O O O Hf O Hf O Hf O O O Th O Th Th O O Th O O O Th O O Th O O O O O O O Th Th O O Th Th O Th O O O O Th", "tags": "111010101100101011100001100001100000100110101101111001101110001000011100111121222112111212221112212122221211222122212111211211122111122112212222111111111111111111111111111111111111", "positions_angstrom": [[6.378, 2.385, 13.814], [10.491, 0.718, 10.024], [2.652, 8.598, 11.371], [9.895, 1.526, 6.069], [3.477, 8.508, 15.194], [2.95, 8.216, 5.347], [3.644, 0.649, 14.43], [3.954, 6.67, 8.771], [0.296, 2.752, 12.776], [1.603, 3.189, 11.967], [7.539, 0.433, 5.3], [5.524, 9.154, 5.272], [1.856, 7.16, 11.504], [8.316, 4.594, 7.712], [6.902, 8.991, 10.728], [4.426, 3.384, 8.595], [5.915, 2.151, 12.257], [7.239, 4.403, 8.943], [5.422, 4.705, 11.767], [0.412, 2.685, 6.612], [1.203, 8.597, 7.258], [1.874, 0.763, 8.236], [1.94, 2.366, 6.195], [7.486, 5.677, 9.919], [8.245, 6.33, 11.187], [10.326, 4.081, 6.047], [7.068, 9.426, 5.742], [8.041, 10.284, 8.341], [0.317, 2.795, 8.241], [5.674, 8.369, 9.868], [0.142, 9.806, 10.775], [9.375, 7.399, 7.292], [2.1, 6.208, 6.841], [9.219, 7.242, 5.675], [4.06, 9.236, 6.001], [2.875, 1.327, 7.046], [0.473, 7.943, 14.239], [3.12, 4.274, 8.266], [8.546, 5.795, 5.35], [0.707, 6.523, 15.043], [6.616, 9.387, 12.259], [1.636, 7.568, 6.068], [8.085, 7.902, 10.839], [5.764, 4.244, 8.241], [7.142, 3.247, 10.122], [5.8, 3.27, 11.101], [8.265, 1.59, 6.177], [4.331, 8.232, 8.994], [0.909, 6.04, 10.772], [4.54, 2.906, 10.127], [7.531, 10.204, 9.851], [0.289, 7.352, 5.142], [3.415, 0.221, 6.002], [9.848, 6.035, 11.05], [3.154, 8.89, 9.877], [9.588, 9.929, 8.006], [7.852, 6.235, 12.766], [6.555, 0.926, 14.457], [9.546, 9.761, 11.919], [7.849, 1.303, 7.756], [10.303, 8.498, 8.055], [2.657, 5.803, 8.316], [1.33, 5.995, 9.225], [7.112, 9.356, 7.374], [8.732, 4.411, 6.168], [4.313, 8.902, 7.552], [8.168, 8.371, 5.14], [1.006, 1.717, 9.269], [1.552, 9.751, 11.658], [0.133, 8.518, 9.701], [4.19, 2.051, 7.692], [7.878, 3.098, 5.676], [2.079, 0.878, 18.434], [5.962, 6.292, 16.806], [0.949, 5.444, 22.092], [5.404, 3.44, 14.618], [0.721, 4.189, 25.858], [1.311, 8.084, 21.086], [4.222, 4.189, 25.859], [0.722, 9.438, 25.859], [9.474, 1.78, 23.849], [4.545, 2.935, 21.896], [3.819, 8.378, 12.438], [7.722, 9.437, 25.858], [9.526, 0.488, 18.283], [4.788, 8.648, 19.658], [5.801, 1.157, 21.509], [4.224, 9.438, 25.859], [2.426, 9.731, 21.552], [5.973, 9.755, 24.039], [5.971, 1.782, 23.85], [9.474, 9.754, 24.038], [0.515, 10.348, 19.573], [0.82, 3.845, 15.808], [2.684, 6.494, 21.169], [2.472, 8.287, 25.43], [4.219, 6.998, 25.797], [8.361, 4.27, 19.216], [9.473, 3.038, 25.432], [7.809, 5.354, 22.045], [4.223, 5.623, 24.329], [7.725, 4.188, 25.86], [7.725, 6.996, 25.799], [4.224, 1.748, 25.806], [9.484, 1.361, 21.722], [2.472, 4.507, 24.041], [0.804, 0.511, 22.178], [4.131, 5.5, 22.249], [9.474, 4.502, 24.036], [5.973, 3.037, 25.432], [9.474, 8.287, 25.43], [3.041, 7.192, 19.064], [0.723, 6.996, 25.803], [4.224, 0.376, 24.333], [2.467, 7.033, 23.845], [4.021, 0.36, 22.214], [0.724, 1.747, 25.805], [4.942, 8.775, 17.586], [6.814, 5.519, 18.51], [7.122, 2.416, 18.937], [2.474, 1.785, 23.851], [5.966, 10.044, 20.29], [9.616, 5.035, 21.144], [2.473, 3.039, 25.434], [10.298, 3.177, 21.357], [5.41, 4.915, 19.915], [5.924, 4.434, 21.759], [5.974, 4.505, 24.041], [5.974, 7.031, 23.847], [4.035, 3.523, 18.837], [3.855, 8.175, 21.435], [0.346, 1.809, 17.687], [7.729, 0.528, 22.231], [7.724, 0.373, 24.332], [0.722, 5.624, 24.329], [10.358, 6.059, 19.572], [7.625, 0.846, 17.677], [7.723, 1.746, 25.801], [0.724, 0.375, 24.332], [6.456, 7.395, 19.276], [7.725, 5.622, 24.33], [9.476, 7.03, 23.847], [5.973, 8.288, 25.429], [2.474, 9.759, 24.042], [1.355, 1.506, 15.106], [7.782, 3.256, 13.768], [10.063, 4.822, 17.42], [1.773, 2.442, 10.511], [9.807, 2.378, 14.755], [3.029, 2.954, 15.361], [5.012, 6.214, 14.422], [3.063, 9.95, 19.651], [0.857, 8.133, 18.804], [5.298, 1.943, 19.543], [9.702, 10.424, 14.761], [7.049, 2.831, 21.131], [7.207, 5.248, 14.913], [8.805, 1.434, 19.853], [9.345, 9.003, 17.928], [3.733, 5.709, 12.804], [8.364, 6.393, 17.373], [3.392, 1.998, 17.388], [7.074, 8.445, 15.088], [1.574, 4.781, 11.529], [1.677, 9.743, 17.171], [2.766, 4.699, 20.112], [9.713, 5.868, 15.014], [3.74, 6.82, 16.614], [8.809, 8.716, 13.63], [8.518, 3.743, 16.261], [2.56, 2.212, 19.867], [7.181, 8.555, 17.36], [1.676, 9.893, 14.93], [2.895, 3.347, 12.969], [2.319, 3.233, 21.834], [2.15, 5.899, 14.527], [1.047, 6.79, 16.676], [6.045, 3.722, 17.81], [3.465, 4.615, 17.181], [5.17, 9.643, 14.059]]}, "structure_after_r2SCAN": {"cell_angstrom": [10.5, 10.5, 31.0], "elements": "Si O Si O O O O O O Si O O O O Si Si O Si O Si O O O O Si O Si Si O O Si O O Si Si Si O O O Si O Si O O O Si Si Si Si O O O O O O O O O O O Si Si O O Si O O Si O O O O Hf O O O O O O O O O O O Hf Hf Hf O Hf O O O O O Hf Hf O O Hf O Hf O O O Hf O O O O Hf Hf O O Hf O O O O Hf Hf O O Hf Hf O O Hf O O Hf O O O Hf Hf O O O Hf O Hf O Hf O O O Th O Th Th O O Th O O O Th O O Th O O O O O O O Th Th O O Th Th O Th O O O O Th", "tags": "111010101100101011100001100001100000100110101101111001101110001000011100111121222112111212221112212122221211222122212111211211122111122112212222111111111111111111111111111111111111", "positions_angstrom": [[6.465, 1.937, 13.615], [10.502, 0.68, 10.059], [2.677, 8.516, 11.322], [9.895, 1.526, 6.069], [3.391, 8.006, 14.995], [2.95, 8.216, 5.347], [3.734, 0.171, 14.476], [3.954, 6.67, 8.771], [0.219, 2.762, 12.452], [1.619, 3.104, 11.81], [7.539, 0.433, 5.3], [5.524, 9.154, 5.272], [1.868, 7.087, 11.44], [8.316, 4.594, 7.712], [6.949, 8.878, 10.681], [4.426, 3.384, 8.595], [5.948, 1.808, 12.055], [7.245, 4.343, 8.94], [5.605, 4.462, 11.876], [0.412, 2.685, 6.612], [1.203, 8.597, 7.258], [1.874, 0.763, 8.236], [1.94, 2.366, 6.195], [7.474, 5.587, 9.951], [8.285, 6.271, 11.167], [10.326, 4.081, 6.047], [7.068, 9.426, 5.742], [8.041, 10.284, 8.341], [0.317, 2.795, 8.241], [5.727, 8.295, 9.792], [0.149, 9.771, 10.827], [9.375, 7.399, 7.292], [2.1, 6.208, 6.841], [9.219, 7.242, 5.675], [4.06, 9.236, 6.001], [2.875, 1.327, 7.046], [0.22, 7.504, 14.182], [3.12, 4.274, 8.266], [8.546, 5.795, 5.35], [0.585, 6.028, 14.849], [6.613, 9.088, 12.228], [1.636, 7.568, 6.068], [8.182, 7.832, 10.731], [5.764, 4.244, 8.241], [7.182, 3.119, 10.039], [5.878, 3.082, 11.068], [8.265, 1.59, 6.177], [4.354, 8.221, 8.98], [0.919, 5.975, 10.715], [4.556, 2.914, 10.119], [7.552, 10.15, 9.86], [0.289, 7.352, 5.142], [3.415, 0.221, 6.002], [9.876, 5.924, 11.035], [3.18, 8.893, 9.853], [9.588, 9.929, 8.006], [7.889, 6.218, 12.736], [6.796, 0.454, 14.163], [9.618, 9.752, 12.053], [7.849, 1.303, 7.756], [10.303, 8.498, 8.055], [2.657, 5.803, 8.316], [1.297, 6.017, 9.162], [7.112, 9.356, 7.374], [8.732, 4.411, 6.168], [4.313, 8.902, 7.552], [8.168, 8.371, 5.14], [0.982, 1.675, 9.247], [1.582, 9.648, 11.684], [0.126, 8.52, 9.71], [4.19, 2.051, 7.692], [7.878, 3.098, 5.676], [2.023, 0.209, 18.209], [5.895, 5.612, 16.623], [0.958, 4.596, 21.737], [5.451, 2.853, 14.502], [0.745, 3.37, 25.465], [1.274, 7.314, 20.837], [4.246, 3.37, 25.465], [0.746, 8.619, 25.465], [9.498, 0.961, 23.456], [4.564, 2.083, 21.522], [3.861, 8.225, 12.346], [7.746, 8.618, 25.464], [9.56, -0.202, 17.554], [4.673, 7.867, 19.421], [5.842, 0.341, 21.082], [4.247, 8.619, 25.465], [2.454, 8.889, 21.368], [5.997, 8.936, 23.645], [5.995, 0.963, 23.456], [9.497, 8.936, 23.644], [0.317, 9.764, 19.234], [0.905, 3.224, 15.528], [2.624, 5.664, 20.822], [2.495, 7.468, 25.036], [4.243, 6.179, 25.403], [8.406, 3.611, 18.981], [9.497, 2.219, 25.038], [7.788, 4.532, 21.702], [4.247, 4.804, 23.935], [7.748, 3.369, 25.466], [7.749, 6.177, 25.406], [4.248, 0.929, 25.412], [9.548, 0.46, 21.083], [2.496, 3.688, 23.647], [0.857, -0.301, 21.797], [4.088, 4.638, 21.865], [9.497, 3.683, 23.643], [5.997, 2.218, 25.039], [9.497, 7.468, 25.036], [2.988, 6.441, 18.775], [0.746, 6.177, 25.409], [4.248, -0.443, 23.94], [2.491, 6.214, 23.452], [4.11, -0.504, 21.837], [0.747, 0.928, 25.411], [4.84, 8.057, 17.353], [6.808, 4.786, 18.261], [7.108, 1.62, 18.502], [2.498, 0.966, 23.457], [5.995, 9.244, 19.809], [9.573, 4.197, 20.795], [2.496, 2.22, 25.04], [10.296, 2.336, 20.968], [5.371, 4.126, 19.592], [5.91, 3.585, 21.406], [5.998, 3.686, 23.647], [5.997, 6.212, 23.453], [4.04, 2.772, 18.515], [3.836, 7.32, 21.177], [0.451, 1.221, 17.354], [7.797, -0.264, 21.768], [7.748, -0.446, 23.938], [0.746, 4.806, 23.936], [10.397, 5.345, 19.3], [7.521, -0.063, 17.296], [7.746, 0.927, 25.407], [0.748, -0.444, 23.939], [6.358, 6.611, 19.092], [7.749, 4.803, 23.936], [9.5, 6.211, 23.454], [5.996, 7.469, 25.035], [2.498, 8.94, 23.648], [1.371, 1.006, 14.248], [7.793, 2.916, 13.532], [10.119, 4.12, 17.213], [1.886, 2.348, 10.393], [9.85, 1.988, 14.394], [3.074, 2.392, 15.102], [4.978, 5.778, 14.296], [2.906, 9.13, 19.403], [0.784, 7.504, 18.61], [5.308, 1.133, 19.126], [9.682, 10.048, 15.164], [7.048, 2.026, 20.678], [7.199, 4.812, 14.778], [8.849, 0.777, 19.231], [9.3, 8.264, 17.678], [3.734, 5.482, 12.633], [8.309, 5.63, 17.056], [3.319, 1.297, 17.097], [7.043, 7.98, 15.054], [1.67, 4.693, 11.334], [1.507, 9.121, 16.926], [2.72, 3.896, 19.74], [9.726, 5.154, 14.771], [3.684, 6.189, 16.404], [8.669, 8.582, 13.655], [8.604, 2.981, 16.096], [2.66, 1.425, 19.612], [7.11, 7.968, 17.373], [1.653, 9.396, 14.72], [2.923, 3.184, 12.786], [2.308, 2.427, 21.51], [2.052, 5.565, 14.242], [0.969, 6.175, 16.478], [6.086, 3.022, 17.481], [3.507, 3.946, 16.892], [5.181, 9.168, 14.114]]}, "run_times": ["melt and quench of 2 cells with the learned potential PET-MAD, 64 runs (180 atoms): 2,198 to 5,347 s each on 4 vCPUs (AMD EPYC, Intel Xeon).", "r²SCAN relaxation, 127 runs (180 atoms): 214 to 1,680 s each on 16 vCPUs (AMD EPYC, Intel Xeon).", "HSE06 single point, 4 runs (180 atoms): 546 to 1,137 s each on 16 vCPUs (AMD EPYC, Intel Xeon)."]}